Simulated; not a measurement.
{"formula": "BaAgO2", "space_group": "Cmcm", "property": "relaxed structure and formation energy", "method": {"name": "r²SCAN", "program": "dft", "known_error": "On oxides and halides in our tests, it missed measured formation enthalpies by 0.07 eV per atom and volumes by 1% on average. Its competing phases and elements may have used any of our builds. Put on one zero, their energies agreed within 0.13 meV per atom in nine of ten, but about one magnetic run in fifty ended in another state."}, "notes": ["A learned potential took the relaxation's first steps, and DFT finished it. No distortion of lower symmetry was looked for, except any that an order of spins or orbitals brings, so the crystal may be unstable against one.", "The hull is built from a list of measured and predicted phases of these elements, in the same method. Most of those were relaxed by a learned potential and then loosely by DFT, which in a few left the potential's cell as it was.", "In our tests the cohesive energies of 22 transition metals missed by 0.4 eV per atom on average, and a compound carries its elements' errors in proportion.", "The states at the Fermi level are averaged over about 0.1 eV.", "A label such as O1 counts that element's sites, in the structure's order.", "The formation energy is relative to fcc Ag, bcc Ba and O₂ molecules.", "The relaxed crystal is itself among the listed phases, one from the Materials Project."], "caution": "Some of these results are doubtful; see the notes after them.", "structure": {"cell": {"a": 3.839, "b": 17.424, "c": 4.328}, "sites": [["Ag", "4c", 0, 0.0628, 0.25], ["Ba", "4c", 0, 0.3317, 0.25], ["O", "4c", 0, 0.1824, 0.25], ["O", "4c", 0, 0.9417, 0.25]], "relaxed_in": "r²SCAN", "before_relaxation": {"source": "a calculated one from the Materials Project", "space_group": "Cmcm", "cell": {"a": 3.867, "b": 17.521, "c": 4.33}, "sites": [["Ag", "4c", 0, 0.0627, 0.25], ["Ba", "4c", 0, 0.3321, 0.25], ["O", "4c", 0, 0.1819, 0.25], ["O", "4c", 0, 0.9424, 0.25]]}}, "values": {"formation_energy_eV_per_atom": -1.568, "energy_above_hull_meV_per_atom": 52, "cohesive_energy_eV_per_atom": 4.22, "band_gap_eV": 0.0, "states_at_fermi_level_per_eV_per_atom": 0.16, "unenhanced_sommerfeld_coefficient_mJ_per_K2_per_mol_of_atoms": 0.37, "density_g_per_cm3": 6.36, "volume_Å3_per_atom": 18.1, "magnetic_order": "none", "list_of_orders": [{"order": "parallel spins", "energy_meV_per_magnetic_atom": -2.3}, {"order": "no moments", "energy_meV_per_magnetic_atom": 0}], "dimensions_of_bonding": 3, "is_polar": false, "nearest_neighbours_Å": {"Ag–O": 2.09, "Ba–O": 2.6}, "neighbours": {"Ag": "4 O (1 at 2.09, 1 at 2.11 and 2 at 2.17 Å) [AgO₄ square]", "Ba": "7 O (1 at 2.60, 2 at 2.71 and 4 at 2.90 Å)", "O1": "1 Ag at 2.09 Å and 5 Ba (1 at 2.60 and 4 at 2.90 Å)", "O2": "3 Ag (1 at 2.11 and 2 at 2.17 Å) and 2 Ba at 2.71 Å"}, "shortest_distances_of_other_pairs_Å": {"Ag–Ag": 3.08, "Ag–Ba": 3.43, "Ba–Ba": 3.84}, "lowest_mixture_of_other_formulas": [{"formula": "Ba2AgO3", "space_group": "Immm", "share_of_atoms": 0.6, "formation_energy_eV_per_atom": -2.044, "structure_is_by_analogy": true}, {"formula": "BaAg2O4", "space_group": "I4_1/a", "share_of_atoms": 0.263, "formation_energy_eV_per_atom": -1.074, "structure_is_by_analogy": true}, {"formula": "BaAg6O4", "space_group": "Pnna", "share_of_atoms": 0.138, "formation_energy_eV_per_atom": -0.687, "structure_is_from": "the Materials Project"}], "energy_above_that_mixture_meV_per_atom": 34}, "notes_on_the_results": {"notes": ["Through its 4 O, Ag shares edges with 2 Ag and 4 Ba, and corners with 2 Ag (Ag–O–Ag 176°) and 3 Ba. Through its 7 O, Ba shares faces with 2 Ba, edges with 4 Ag and 6 Ba, and corners with 3 Ag and 4 Ba.", "The crystal lies 52 meV per atom above another structure of this formula, one built by analogy with a form of CaAgO₂, in space group P4/mmm. That structure has a formation energy of −1.620 eV per atom and 16.7 Å³ per atom, and is listed with 8 atoms in its primitive cell. On its own mesh of k-points, that structure's gap is zero in r²SCAN.", "This is the lowest state found from seven collinear starts. The list's distances and energies, per Ag, are from rougher runs with fewer k-points, on the structure relaxed from parallel spins. With the two compared states relaxed and with the full k-points, the lowest of them loses its moments.", "By the formula's charges, there are holes on its Ag or its anions, which r²SCAN may spread too far. So the real crystal may have moments or a gap, as most other salts with such holes do in our calculations."]}, "run_times": {"relaxation_and_ground_state": ["The learned potential PET-MAD, first guess at the structure, which DFT may not use (8 atoms): 8 s on 4 vCPUs (AMD EPYC).", "r²SCAN single point, 9 runs: from 7 s (8 atoms, 160 k-points, light settings) to 36 s (8 atoms, 189 k-points, spin-polarised, light settings) on 4 vCPUs (Intel Xeon), summing to 3.0 min.", "r²SCAN single point, 5 runs (spin-polarised): from 7 s (8 atoms, 640 k-points) to 16 s (16 atoms, 80 k-points, light settings) on 16 vCPUs, summing to 52 s.", "r²SCAN relaxation (8 atoms, 320 k-points, 5 steps): 8 s on 16 vCPUs (Intel Xeon).", "r²SCAN single point with band energies (8 atoms, 320 k-points, bands at 281 k-points): 8 s on 16 vCPUs (Intel Xeon).", "Together these used 30 vCPU-minutes."]}}